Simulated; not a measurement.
{"formula": "C16H16ClN3O4", "space_group": "P-1", "property": "spin–orbit splittings at the band edges", "method": {"name": "r²SCAN with spin–orbit coupling", "program": "dft", "known_error": "In our tests on 11 semiconductors with no atom heavier than tellurium, r²SCAN's split-off energies were typically 5% under the measured ones (in Carrier and Wei, arXiv:cond-mat/0403409), while its gaps are usually too narrow, and its spin splittings have had only one test against measurement (Sakano et al., arXiv:1205.3005)."}, "notes": ["The bands, and so the gap, were made self-consistent with spin–orbit coupling, with no atom moved.", "The crystal has an inversion, which with time reversal keeps every level twofold, so no band's spins are split.", "Coordinates of k are in the reciprocal axes of the conventional cell.", "The remaining notes are on the crystal's structure and ground state.", "In a crystal of molecules, the gap in r²SCAN+rVV10 was typically 35 to 45% narrower than by G₀W₀ in our tests."], "caution": "The crystal's structure or ground state is in some doubt; see the notes after the results.", "values": {"r²SCAN_gap_without_the_coupling_eV": 3.52, "r²SCAN_gap_with_the_coupling_eV": 3.52, "valence_top_at": "near k = (0.12, −0.21, 0.29)", "conduction_bottom_at": "zone-boundary point k = (0.5, −0.5, 0)", "valence_spin_splitting_meV": 0, "valence_spin_splitting_coefficient_α_eV_Å": 0, "conduction_spin_splitting_meV": 0, "conduction_spin_splitting_coefficient_α_eV_Å": 0}, "structure": {"cell": {"a": 8.866, "b": 10.189, "c": 11.12, "alpha": 123.15, "beta": 91.94, "gamma": 109.24}, "sites": [["C", "2i", 0.0611, 0.1682, 0.2475], ["C", "2i", 0.0513, 0.2994, 0.2443], ["C", "2i", 0.1245, 0.7355, 0.14], ["C", "2i", 0.1673, 0.2086, 0.3693], ["C", "2i", 0.1504, 0.4713, 0.3616], ["C", "2i", 0.1474, 0.6103, 0.3479], ["C", "2i", 0.1438, 0.2771, 0.8586], ["C", "2i", 0.2062, 0.7813, 0.5029], ["C", "2i", 0.2616, 0.3793, 0.4879], ["C", "2i", 0.256, 0.5132, 0.4852], ["C", "2i", 0.2465, 0.6783, 0.1653], ["C", "2i", 0.3526, 0.1532, 0.06], ["C", "2i", 0.3615, 0.6965, 0.6156], ["C", "2i", 0.375, 0.8305, 0.588], ["C", "2i", 0.3857, 0.6779, 0.1132], ["C", "2i", 0.4315, 0.7119, 0.0032], ["H", "2i", 0.0306, 0.7303, 0.8504], ["H", "2i", 0.0104, 0.9657, 0.845], ["H", "2i", 0.0226, 0.5746, 0.2917], ["H", "2i", 0.113, 0.7659, 0.5613], ["H", "2i", 0.0963, 0.1406, 0.767], ["H", "2i", 0.1769, 0.1061, 0.3704], ["H", "2i", 0.1669, 0.2958, 0.965], ["H", "2i", 0.2228, 0.0643, 0.0082], ["H", "2i", 0.2552, 0.3492, 0.8466], ["H", "2i", 0.3095, 0.7232, 0.7105], ["H", "2i", 0.3438, 0.4108, 0.5834], ["H", "2i", 0.3678, 0.2725, 0.1649], ["H", "2i", 0.4234, 0.0938, 0.079], ["H", "2i", 0.4164, 0.9576, 0.6939], ["H", "2i", 0.465, 0.8383, 0.5247], ["H", "2i", 0.4852, 0.7079, 0.6482], ["O", "2i", 0.024, 0.3423, 0.852], ["O", "2i", 0.1592, 0.8412, 0.1141], ["O", "2i", 0.3334, 0.6574, 0.8915], ["O", "2i", 0.4067, 0.1889, 0.9561], ["N", "2i", 0.2536, 0.6231, 0.2514], ["N", "2i", 0.39, 0.5918, 0.2523], ["N", "2i", 0.4692, 0.6243, 0.1687], ["Cl", "2i", 0.2056, 0.9529, 0.4936]], "relaxed_in": "r²SCAN+rVV10", "starting_structure": "a measured one from the Crystallography Open Database"}, "ground_state": {"method": "r²SCAN+rVV10", "program": "dft", "energy_above_hull_meV_per_atom": 282, "magnetic_order": "none"}, "notes_on_the_results": {"notes": ["Without the coupling, neither edge is a threefold level that lies clear of the other bands, so no split-off energy is given.", "The remaining notes are on the crystal's structure and ground state.", "The crystal's relaxation moved far from the starting structure.", "Its volume ends 8% smaller than in the measured structure from which it began. The calculation leaves out thermal and zero-point expansion."]}, "run_times": {"this_property": ["r²SCAN single point, 2 runs (80 atoms): 15 s (12 k-points) and 19 s (60 k-points) on 16 vCPUs.", "r²SCAN single point with band energies, 2 runs (80 atoms, 12 k-points): 30 s (bands at 44 k-points) and 41 s (bands at 70 k-points) on 16 vCPUs (Intel Xeon).", "r²SCAN+SOC single point with band energies (80 atoms, 12 k-points, with a search for the band edges over many further k-points): 49 s on 16 vCPUs (Intel Xeon).", "Together these used 41 vCPU-minutes."]}}